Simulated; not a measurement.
{"film": "amorphous InGaZnO₄ of low density (5.24 g/cm³)", "defect": "one added O", "series": "Added O atoms in amorphous InGaZnO₄ of low density (5.24 g/cm³), from site to site", "method": "Plane-wave PAW DFT in our DFT code, at the one k-point (¼, ¼, ¼) and at the film's own fixed lattice. r²SCAN found the structures, with the middle of a smooth cutoff at 330 eV in the searches and then at 540 eV. HSE06, DD-PBE0 and HISS are single points at those structures, at 510 eV. DD-PBE0 has 1/ε∞ = 0.307 of exact exchange, by the film's calculated ε∞, and HISS is a double range-separated hybrid. An even number of electrons was relaxed without spin, and then tested for a lower magnetic state in r²SCAN, but in the hybrids only at a peroxide's saddles with a narrow gap. \"HSE06, relaxed\" is no single point, but has each structure converged again in HSE06. At each charge DFT relaxed starting structures about the site. Where a first round of those gave a form of the wanted sort, with an even number of electrons, a learned potential proposed more. The lowest form of that sort was taken, which needn't be the lowest in the cell. Where hops were searched, it then settled, step by step, into any lower minimum that it reaches with its charge kept, either over less than 0.2 eV or, if that minimum is no hop away, by a way no higher than its lowest hop. The film wasn't annealed about it. At −2 the added O is an oxide ion like the rest, and is taken to be the one that is left over when all O are matched to the perfect film's sites by the least movement. At 0 two O are bonded, as a peroxide. The first starts lay within about 3.5 Å of the chosen O, and were followed wherever they relaxed to. The charge −1, which has one hole within 4.2 Å of the added O, was searched from their forms. A single hole counts as trapped if two atoms have at least 0.45 of its spin in r²SCAN, by Hirshfeld's moments. r²SCAN tends to spread a hole, and to distort the film too little about it. It may find none where a hybrid would, and the hybrids' single points may bind one too weakly. That, or a missed form, would make the correlation energy U too low. So a hole was also relaxed in HSE06 directly, with the metals pushed back from one O near the defect, and the spin set there. It began from r²SCAN's lowest minimum, or from the form with no hole, and r²SCAN's starts may include its result. In \"HSE06, relaxed\", levels and comparisons between sites take the lower of the two forms, unless that hole went over 4.2 Å away. Where it's over 0.1 eV the lower, those comparisons leave out the other methods' values that involve this charge, as a film's means always do. They leave out those values in every method where HSE06's hole didn't stay at the defect, and r²SCAN's lies over 0.2 eV above one that spread or went elsewhere. A formation energy has the Fermi level at the same method's conduction edge, counts O from ½O₂ at rest, and has Kumagai and Oba's correction for a charge's images. A level (q/q′) is the Fermi level at which those charges' lowest forms tie. Unless they say otherwise, levels are counted from the same method's conduction edge in the perfect cell, with its atoms at rest, so a positive one is in the band. The valence edge is that cell's highest filled level, and a level under it means that the holes would rather be in the band. Two charges' forms may lie at different places, and what is calculated from both then includes the energy of that move. The edges are from a 2×2×2 mesh through Γ. Electrons that spread over more than a quarter of the atoms are the band's, and give no value. Atoms' charges and spins, lengths and harmonic wavenumbers are r²SCAN's, the last with all but the defect's own atoms held. A free energy adds the ideal gases, those atoms' modes and an O₂'s spin states, less the chosen O's three modes for each O of the film that those atoms include or replace, and no other change in the film's vibrations or edges. To see whether the glass itself had relaxed, each of r²SCAN's forms was undone and relaxed, which can miss a gain. A form one hop away wasn't, and may include one. It's the end of a hop that was recorded, and others may end lower. In, Ga and Zn count as bonded to O, F or N within 2.65, 2.35 and 2.5 Å, and to Cl within 0.35 more. Two anions are bonded within 2.1 Å, or 2.3 with Cl. A metal's count of O leaves out an added O₂. Its bond to O is broken or made if it passes that length by 0.15 Å on both sides. Coordinates are in Å from the middle of the defect's anions, or from the O that has most of a lone hole, as are a form's distances to the chosen site and to other forms. The film's change leaves out any atom that is added or taken out, with its bonds.", "film's_making": "The film is modelled by 8 cubic, periodic and stoichiometric cells of 168 atoms, with no surface and no hydrogen of their own. A learned potential cooled each from a melt, at 10 K/ps from 1,900 to 700 K, in a swollen box that it then released, which left it less dense, with wider voids. r²SCAN relaxed the cells to zero pressure, though a cube keeps a shear stress of about 1 GPa, and aged them: it put a vacancy (neutral, and +2) or a proton at each O, or a hydride beside each metal atom, relaxed, undid that and relaxed again, and kept any form that was over 0.04 eV lower with no O–O or metal–metal bond. A wider search can still find lower ones. A sputtered or ALD film isn't made so, and its structure may differ.", "known_errors": "At 30 sites of ten such defects in three compositions, r²SCAN's search was repeated with up to twice the starts and other random shakes. Of their 55 forms, 51 kept their energy within 0.05 eV. The other four differed by 0.3 to 0.5 eV (20 to 35% of r²SCAN's mean gap), two each way, so a search can miss a lower form. In cells four times as large, relaxed again in r²SCAN at the lower cutoff and with no new search, 55 formation energies moved by 0.13 eV, and 39 levels by 0.12 (root mean squares; both about 9% of that gap). Those of charged added O, of two holes and of two trapped electrons moved by up to 0.5. At the same structures, 16 r²SCAN levels differed in VASP by 0.04 eV, and 47 formation energies by 0.08 (root mean squares; 3 and 6% of that gap). From each method's conduction edge, 27 two-electron levels of added O, and of N, F or Cl in an O's place, lay on average 0.60 eV higher in r²SCAN than in the RPA with G₀W₀'s edge, and 0.42 higher in HSE06 (20 and 14% of G₀W₀'s gap). DD-PBE0's and HISS's differed from the RPA's by 2 and 4% of it (root mean squares).", "lab_check": "No energy or level of this defect in an amorphous film was compared with a measurement, so those and their trends with composition are unchecked. We found no sound measured energy of a peroxide of In, Ga or Zn. In crystals, the enthalpies of making Li₂O₂, SrO₂ and BaO₂ from their metals' oxides and O₂ were compared with measured ones, at 298 K and with r²SCAN's harmonic modes. HSE06's were too high by 0.29 eV for each added O (a root mean square; 49% of their size), which misses our bar of 0.2 eV, DD-PBE0's by 49%, HISS's by 41% and r²SCAN's by 27%. HSE06's changes between metals were off by 17% of the measured changes, within our bar of 50%. HSE06's gap of amorphous InGaZnO₄ is 21% under measured ones, and DD-PBE0's and HISS's are 8 to 9% over.", "cell": {"atoms": "In24 Ga24 Zn24 O96", "side_Å": 13.5, "film's_density_g/cm³": 5.24}, "site": "cell 4, site 93, an O that was chosen at random, apart from its cell's others", "cell's_gap_eV": {"r²SCAN": 1.56, "HSE06": 2.66, "DD-PBE0": 3.91, "HISS": 3.53, "HSE06, relaxed": 2.73}, "calculated_static_permittivity_in_the_correction": 10.0, "charges": [{"charge": "0", "starting_structures": "42", "it_is": "a peroxide ion", "bonds": ["O–O at 1.490 Å"], "its_anions": [{"atom": "O", "its_metals_(and_how_many_O_each_has)": "Ga at 1.94 Å (4 O), Ga at 1.97 Å (4 O)", "Bader_charge_e": -0.78}, {"atom": "O", "its_metals_(and_how_many_O_each_has)": "Zn at 1.97 Å (4 O), In at 2.34 Å (6 O)", "Bader_charge_e": -0.64}], "from_the_chosen_site_Å": 0.76, "film's_change": {"furthest_move": "O by 0.53 Å", "move_over_0.5_Å": "1 O", "bonds_broken": "1 Zn–O"}, "atoms_within_3.5_Å_xyz": "O 0.45 -0.56 -0.19; O -0.45 0.56 0.19; Ga 2.22 0.23 -0.35; Zn -1.69 0.78 -1.32; Ga -0.44 -2.31 -0.07; O 1.92 1.94 0.20; O -1.34 -1.93 1.44; In 0.34 2.11 1.76; O -2.87 -0.69 -0.90; O 2.24 0.15 -2.19; O -0.72 0.76 -3.16; Zn -3.09 -1.02 0.96; O -1.46 2.87 1.11", "its_own_atoms'_wavenumbers_cm⁻¹": [836, 585, 468, 283, 250, 198], "formation_energy_eV": {"r²SCAN": 0.75, "HSE06": 0.95, "DD-PBE0": 0.96, "HISS": 0.92, "HSE06, relaxed": 0.92}, "to_add_for_a_free_energy_eV": {"against": "0.2 bar of O₂"}}, {"charge": "−1", "starting_structures": "17", "its_anions": [{"atom": "O", "its_metals_(and_how_many_O_each_has)": "Zn at 1.97 Å (5 O), Zn at 2.01 Å (4 O), In at 2.22 Å (6 O)", "Bader_charge_e": -0.92, "spin": 0.59}], "atoms_with_at_least_0.1_of_the_hole's_spin": [{"atom": "O", "its_metals_(and_how_many_O_each_has)": "Zn at 1.97 Å (5 O), Zn at 2.01 Å (4 O), In at 2.22 Å (6 O)", "Bader_charge_e": -0.92, "spin": 0.59, "is_the_defect's_own_atom": true}, {"atom": "O", "its_metals_(and_how_many_O_each_has)": "Zn at 1.89 Å (4 O), Zn at 1.95 Å (5 O), In at 2.05 Å (6 O)", "Bader_charge_e": -1.13, "spin": 0.25, "from_the_first_Å": 2.38, "is_the_defect's_own_atom": false}], "from_the_chosen_site_Å": 2.24, "film's_change": {"furthest_move": "O by 1.15 Å", "move_over_0.5_Å": "2 O and 1 Zn", "bonds_broken": "1 Zn–O", "bonds_made": "1 In–O"}, "atoms_within_3.5_Å_xyz": "O 0.00 0.00 0.00; Zn -0.18 -0.62 -1.86; Zn -1.41 -1.37 0.42; In 1.35 1.01 1.44; O -0.43 2.00 1.21; O 1.38 -1.90 -1.08; O -1.67 -1.81 -1.45; O 2.79 0.70 -0.22; O 0.34 -0.42 2.96; O -2.36 -0.61 1.92; Zn -2.17 1.47 1.71; O -0.43 -3.01 0.91; Ga 2.99 -1.04 -0.81; O -1.71 0.99 -2.72", "formation_energy_eV": {"r²SCAN": -0.09, "HSE06": 0.19, "DD-PBE0": -0.36, "HISS": -0.3, "HSE06, relaxed": 0.13}, "of_which_the_images'_correction_in_r²SCAN_eV": 0.13, "the_hole_as_it_relaxed_in_HSE06_directly,_with_that_method's_lengths_and_spins": {"its_anions": [{"atom": "O", "its_metals_(and_how_many_O_each_has)": "Zn at 2.00 Å (5 O), Zn at 2.04 Å (4 O), In at 2.24 Å (6 O)", "spin": 0.74}], "atoms_with_at_least_0.1_of_the_hole's_spin": [{"atom": "O", "its_metals_(and_how_many_O_each_has)": "Zn at 2.00 Å (5 O), Zn at 2.04 Å (4 O), In at 2.24 Å (6 O)", "spin": 0.74, "is_the_defect's_own_atom": true}, {"atom": "O", "its_metals_(and_how_many_O_each_has)": "Zn at 1.88 Å (4 O), Zn at 1.92 Å (4 O), In at 2.02 Å (6 O)", "spin": 0.14, "from_the_first_Å": 2.43, "is_the_defect's_own_atom": false}], "from_the_chosen_site_Å": 2.17, "from_the_other_charges'_forms_Å": {"0": 1.6, "−2": 0.6}, "film's_change": {"furthest_move": "O by 1.16 Å", "move_over_0.5_Å": "2 O and 1 Zn", "bonds_broken": "1 Zn–O", "bonds_made": "1 In–O"}, "formation_energy_eV": {"HSE06, relaxed": 0.13}}}, {"charge": "−2", "starting_structures": "39", "it_is": "an oxide ion", "its_anions": [{"atom": "O", "its_metals_(and_how_many_O_each_has)": "Zn at 1.98 Å (5 O), Zn at 2.06 Å (4 O), Zn at 2.08 Å (4 O), In at 2.19 Å (6 O)", "Bader_charge_e": -1.27}], "from_the_chosen_site_Å": 2.76, "film's_change": {"furthest_move": "O by 1.51 Å", "move_over_0.5_Å": "3 O, 2 Zn and 1 In", "bonds_broken": "1 In–O and 4 Zn–O", "bonds_made": "2 In–O and 2 Zn–O"}, "atoms_within_3.5_Å_xyz": "O 0.00 0.00 0.00; Zn 0.18 -0.77 -1.81; Zn -1.04 -1.75 0.28; Zn -1.49 0.96 1.10; In 1.54 0.64 1.41; O -0.09 1.83 2.07; O -1.99 -0.97 1.80; O 1.69 -2.13 -1.04; O -1.27 -2.09 -1.60; O 0.75 -1.00 2.81; O 3.04 0.41 -0.30; O -1.34 0.75 -2.90; O -3.16 1.16 0.07", "its_own_atoms'_wavenumbers_cm⁻¹": [522, 398, 314], "formation_energy_eV": {"r²SCAN": -0.99, "HSE06": -1.09, "DD-PBE0": -2.16, "HISS": -1.92, "HSE06, relaxed": -1.18}, "of_which_the_images'_correction_in_r²SCAN_eV": 0.41, "to_add_for_a_free_energy_eV": {"against": "0.2 bar of O₂"}}], "between_the_charges'_forms_in_r²SCAN_Å": {"0 and −1": 1.6, "0 and −2": 2.2, "−1 and −2": 0.5}, "levels_from_the_conduction_edge_eV": {"(0/−2)": {"r²SCAN": -0.87, "HSE06": -1.02, "DD-PBE0": -1.56, "HISS": -1.42, "HSE06, relaxed": -1.05}, "(0/−1)": {"r²SCAN": -0.83, "HSE06": -0.76, "DD-PBE0": -1.32, "HISS": -1.22, "HSE06, relaxed": -0.79}, "(−1/−2)": {"r²SCAN": -0.9, "HSE06": -1.28, "DD-PBE0": -1.8, "HISS": -1.62, "HSE06, relaxed": -1.31}}, "those_levels_over_the_valence_edge_eV": {"(0/−2)": {"r²SCAN": 0.69, "HSE06": 1.64, "DD-PBE0": 2.35, "HISS": 2.11, "HSE06, relaxed": 1.68}, "(0/−1)": {"r²SCAN": 0.72, "HSE06": 1.9, "DD-PBE0": 2.58, "HISS": 2.31, "HSE06, relaxed": 1.94}, "(−1/−2)": {"r²SCAN": 0.66, "HSE06": 1.38, "DD-PBE0": 2.11, "HISS": 1.91, "HSE06, relaxed": 1.42}}, "correlation_energy_U,_the_second_electron's_level_less_the_first's_eV": {"r²SCAN": -0.07, "HSE06": -0.52, "DD-PBE0": -0.47, "HISS": -0.4, "HSE06, relaxed": -0.52}, "stablest_of_these_charges_at_the_conduction_edge,_before_any_hop": {"r²SCAN": "−2", "HSE06": "−2", "DD-PBE0": "−2", "HISS": "−2", "HSE06, relaxed": "−2"}, "those_methods_agree_on_it": true, "notes": ["At charge −2, this is the form into which it settled while its hops were searched, 0.16 eV under the first search's lowest in r²SCAN.", "At charge −1, the film doesn't go back once the defect is undone, but in r²SCAN stays 0.15 eV over where it began.", "At charge −2, the film doesn't go back once the defect is undone, but in r²SCAN stays 0.11 eV over where it began."], "note_on_the_runs": "A run of rough relaxations has up to four, with the time of all and the steps of the longest.", "run_times": ["rough r²SCAN relaxations of a search, in our DFT code, 44 runs (168 to 169 atoms): 138 to 2,423 s each on 4 vCPUs (AMD EPYC, AMD EPYC 9755, Intel Xeon).", "relaxations with a learned potential, and not DFT, 2 runs (169 atoms): 6 s each on one shared H100.", "r²SCAN relaxation and single point, in our DFT code, 7 runs (168 to 169 atoms): 279 to 601 s each on 8 vCPUs (AMD EPYC, AMD EPYC 9755, Intel Xeon).", "single points in HSE06, DD-PBE0, HISS, with the search for lower states, in our DFT code, 5 runs (168 to 169 atoms): 39 to 103 s each on one H100.", "HSE06 relaxation and single point, in our DFT code, 6 runs (168 to 169 atoms): 23 to 51 s each on one H100.", "r²SCAN force constants by finite differences, in our DFT code, 4 runs (168 to 169 atoms): 371 to 1,298 s each on 8 vCPUs (AMD EPYC, AMD EPYC 9755, Intel Xeon).", "the molecule O₂ in each method, in our DFT code (2 atoms): 46 s on one H200.", "rough r²SCAN relaxations of a search, in our DFT code (168 atoms): 11 s on one H200.", "r²SCAN relaxation and single point, in our DFT code (168 atoms): 18 s on one H200.", "single points in r²SCAN, HSE06, DD-PBE0, HISS, with the search for lower states, in our DFT code (168 atoms): 125 s on one H200.", "single points in HSE06, with the search for lower states, in our DFT code (168 atoms): 43 s on one H100."]}